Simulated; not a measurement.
{"formula": "Sc5Co4Si10", "space_group": "P4/mbm", "property": "Bader charges", "method": {"name": "r²SCAN, with Bader's analysis of the density", "program": "our DFT code", "known_error": "In our tests on over 100 crystals, our DFT code's and VASP's mean charges of an element differed by 0.01 e in the median, and by about 0.3 e at most, in perchlorates, where our DFT code's match a calculation with all the electrons."}, "notes": ["Sites are numbered by element in the order of the structure's list, and are given only where an element's atoms differ by 0.05 e or more.", "A Bader charge is not an oxidation state: in a salt it's usually smaller, and in an alloy it also counts how the atoms share the space.", "Our own script averages the atoms' charges, and gives any maximum of the density on a bond between two like atoms of a non-metal or metalloid to those atoms.", "Electrons between the atoms, as in an electride, count as an atom's unless the density has a maximum there.", "The remaining notes are on the crystal's structure and ground state.", "r²SCAN puts the magnetic metals Cr, Fe and Co too low in energy beside many of their compounds, so one that has been made can seem unstable, most of all where that element is among its competing phases."], "structure": {"cell": {"a": 11.944, "c": 3.917}, "sites": [["Sc", "2a", 0, 0, 0], ["Sc", "4h", 0.1114, 0.6114, 0.5], ["Sc", "4h", 0.3233, 0.8233, 0.5], ["Co", "8i", 0.0251, 0.2455, 0], ["Si", "4g", 0.4314, 0.9314, 0], ["Si", "8i", 0.1558, 0.8015, 0], ["Si", "8j", 0.0009, 0.1652, 0.5]], "relaxed_in": "r²SCAN", "starting_structure": "a measured one from the Crystallography Open Database"}, "values": {"mean_charges_e": {"Sc": 1.56, "Co": -1.16, "Si": -0.32}, "charges_of_unlike_sites_e": {"Sc1": 1.54, "Sc2": 1.61, "Sc3": 1.53, "Si1": -0.81, "Si2": -0.31, "Si3": -0.08}, "mean_basin_volumes_Å3": {"Sc": 10.6, "Co": 14.8, "Si": 16.7}}, "ground_state": {"method": "r²SCAN", "program": "our DFT code", "energy_above_hull_meV_per_atom": 11, "magnetic_order": "none"}, "run_times": {"this_property": ["Our DFT code, r²SCAN single point with Bader charges (38 atoms, 162 k-points): 48 s on 16 vCPUs (AMD EPYC)."]}}